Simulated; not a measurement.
{"formula": "ErAs", "space_group": "Fm-3m", "property": "Seebeck coefficient against doping and temperature", "of": {"carriers": "electrons"}, "method": {"name": "Boltzmann equation at a constant relaxation time, on r²SCAN's bands with spin–orbit coupling", "program": "VASP 6.6.1 and BoltzTraP2 26.3.1", "known_error": "In our tests on six undoped semimetals at 300 K, it had the wrong sign in four, and missed the measured coefficients by 9 to 177 μV/K. In later tests with our DFT code on ScAs and WSi₂, whose bands overlap by over 1 eV, it had the right signs, and missed their small coefficients by up to 7 μV/K. Our only test on a doped crystal whose bands overlap by over 0.1 eV in r²SCAN was Cu₃SbSe₄, which is really a semiconductor, and there it missed measured coefficients by up to 340 μV/K."}, "notes": ["The bands are VASP's, with its own PAW files, since our DFT code can't give spin–orbit coupling with the PAW files that we made to hold 4f in the core. So their gap without the coupling can differ from the ground state's.", "Each mass is that of one parabolic band with as many electrons and the same conductivity or Seebeck coefficient. Those are of the electrons alone, and count the undoped crystal's own among them.", "While one sign of carrier conducts, the coefficient depends on how the relaxation time changes with energy, and not on its length. The second set of values has scattering in proportion to the density of states, which in doped crystals missed measurements by more, nearly always falling short, and sometimes had the wrong sign. Among undoped semimetals it had the measured sign in CoSi, NbP, NbAs, TaAs and ScAs, but on r²SCAN's bands not in Fe₂VAl.", "Doping only moves the Fermi level in the static crystal's bands, which is crude at 10²¹ per cm³. Phonon drag and polarons are left out, and whether the crystal can be so doped or so heated isn't calculated.", "The remaining notes are on the crystal's structure and ground state.", "Er is calculated as trivalent, with its 4f electrons held in the core, so their moment and levels are left out. Its PAW file is pslibrary's, regenerated with an added f projector that was set by agreement with VASP."], "caution": "Some of these results are doubtful; see the notes after them.", "values": {"net_doping_per_cm3": [1e+18, 1e+19, 1e+20, 1e+21], "seebeck_coefficient_microvolt_per_K": {"300 K": [-7, -8, -9, -12], "600 K": [-14, -14, -16, -24], "900 K": [-19, -19, -22, -35]}, "seebeck_coefficient_with_scattering_by_density_of_states_microvolt_per_K": {"300 K": [-6, -6, -7, -5], "600 K": [-11, -11, -12, -10], "900 K": [-14, -14, -15, -15]}, "conductivity_over_relaxation_time_1e18_per_ohm_m_s": {"300 K": [81, 81, 84, 120], "600 K": [83, 83, 85, 120], "900 K": [85, 86, 88, 120]}, "undoped_seebeck_coefficient_microvolt_per_K": {"300 K": -7, "600 K": -14, "900 K": -19}, "undoped_seebeck_coefficient_with_scattering_by_density_of_states_microvolt_per_K": {"300 K": -6, "600 K": -11, "900 K": -14}, "undoped_conductivity_over_relaxation_time_1e18_per_ohm_m_s": {"300 K": 81, "600 K": 83, "900 K": 85}, "undoped_carriers_of_each_sign_per_cm3": {"300 K": 3.4e+20, "600 K": 3.5e+20, "900 K": 3.8e+20}, "fermi_level_above_the_conduction_band_bottom_eV": {"300 K": [0.34, 0.34, 0.37, 0.62], "600 K": [0.34, 0.34, 0.37, 0.62], "900 K": [0.34, 0.34, 0.37, 0.61]}, "conductivity_mass_in_electron_masses": {"300 K": [0.2, 0.2, 0.21, 0.27], "600 K": [0.2, 0.21, 0.21, 0.27], "900 K": [0.21, 0.22, 0.22, 0.27]}, "seebeck_mass_in_electron_masses": {"300 K": [0.49, 0.49, 0.5, 0.6], "600 K": [0.5, 0.5, 0.51, 0.6], "900 K": [0.52, 0.52, 0.52, 0.61]}, "highest_power_factor_over_relaxation_time_1e10_W_per_m_K2_s": {"300 K": 1.8, "600 K": 7.1, "900 K": 15}, "doping_at_that_power_factor_per_cm3": {"300 K": 1e+21, "600 K": 1e+21, "900 K": 1e+21}, "seebeck_coefficient_at_that_power_factor_microvolt_per_K": {"300 K": -12, "600 K": -24, "900 K": -35}, "overlap_of_these_bands_eV": 0.86}, "structure": {"cell": {"a": 5.746}, "sites": [["Er", "4a", 0, 0, 0], ["As", "4b", 0.5, 0.5, 0.5]], "relaxed_in": "r²SCAN", "starting_structure": "a measured one from the Crystallography Open Database"}, "ground_state": {"method": "r²SCAN", "program": "our DFT code", "energy_above_hull_meV_per_atom": 0, "magnetic_order_without_4f_moments": "none"}, "notes_on_the_results": {"notes": ["The undoped crystal's own electrons and holes change the coefficient by 10 μV/K or more up to 10²⁰ per cm³ at 300 K, up to 10²¹ at 600 K and up to 10²¹ at 900 K, and the second set's often at heavier doping and lower temperature too. Those values hang on the overlap, and on giving electrons and holes the same relaxation time. r²SCAN can close a real gap. In our DFT code and without spin–orbit coupling, HSE06 gives these bands no gap.", "The bands have an overlap of 0.86 eV, against an overlap of 0.71 eV without spin–orbit coupling. A narrow gap or an overlap can change much with the method, and these results with it. The 4f electrons of Er are held in the core. That leaves out their moments, which would scatter the carriers, and their levels, which may lie in the gap and trap them.", "Within 0.3 eV of their bottom, the conduction bands have minima at X (3 valleys). Valleys with a barrier of under 15 meV between them count as one.", "BoltzTraP2 interpolated the bands from 523 k-points that symmetry leaves distinct, and misses further points in and around the overlap by about 1 meV.", "If the real crystal has a gap, even HSE06 may leave it too narrow or closed, since the structure was relaxed without one, which can move the bonds that set it.", "The undoped values hang on the overlap, and the coefficient above all on the assumption that electrons and holes have the same relaxation time.", "The highest power factor is sought among the dopings of 10¹⁷ to 10²¹ per cm³ that give the coefficient the carriers' own sign, and leave the Fermi level within 0.5 eV of the overlap. At 300, 600 and 900 K it is still rising at one of those limits. At 300, 600 and 900 K its coefficient is under 100 μV/K in size, so the carriers' own conduction of heat would leave a poor thermoelectric."]}, "run_times": {"this_property": ["VASP, r²SCAN single point, 2 runs (2 atoms): 14 s (5×5×5 k-mesh, light settings) and 28 s (13×13×13 k-mesh) on 4 vCPUs (AMD EPYC).", "VASP, r²SCAN single point with band energies (2 atoms, 1,024 k-points, bands at 96 k-points): 39 s on 4 vCPUs (AMD EPYC).", "VASP, r²SCAN+SOC single point with band energies, 4 runs (2 atoms, 10×10×10 k-mesh): from 3.9 min (bands at 92 k-points) to 8.8 min (bands at 241 k-points) on 4 vCPUs (AMD EPYC), summing to 25 min.", "BoltzTraP2, band interpolation and Boltzmann transport (2 atoms, 5 bands, 523 irreducible k-points): 36 s on 4 vCPUs (AMD EPYC).", "BoltzTraP2, band interpolation and search for valleys (2 atoms, 5 bands, 523 irreducible k-points): 42 s on 4 vCPUs (AMD EPYC).", "Together these used 1.8 vCPU-hours."]}}